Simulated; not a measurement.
{"film": "amorphous InGaZnO₄ (cooled at 270 K/ps)", "defect": "one added H", "method": "Plane-wave PAW DFT in VASP 6.6.1, with the potentials In_d, Ga_d_GW, Zn, O and H, at 450 eV, in a periodic amorphous cell of about 72 metal atoms, made self-consistent at the one k-point (¼, ¼, ¼). Each run begins with a rough one in PBEsol, which in a charged cell gives a BRMIX warning, as it starts from neutral atoms. Every run is a single point at a structure that r²SCAN relaxed in our DFT code, in a cell that a learned potential had quenched. A defect's structure is a minimum from a search about one site. It needn't be the lowest there, nor its charge the stable one. The cell has one defect for about 100 O, and a uniform background cancels any charge. Its O are matched to the perfect film's by the least movement, which also names any vacant site, and a distance from the defect is from the nearest of that site and its H. r²SCAN and LAK are meta-GGAs, and HSE06 is a screened hybrid. A quadrupole coupling, as NMR sees it, is C_Q = eQV_zz/h, where V_zz is the largest principal value in size of the electric field gradient at the nucleus, with the atoms at rest and no spin. η is that tensor's asymmetry, from 0 to 1, and near 1 the sign of C_Q means little. Q is 2.85783 for ²H, −25.58 for ¹⁷O, 772 for ¹¹⁵In, 107 for ⁷¹Ga and 122 for ⁶⁷Zn, in mb (Pyykkö, Mol. Phys. 116, 1328, 2018), the last good to 8%. The cores are frozen, so their polarisation is left out. The atoms described are any H, any hydroxyl's O, the nearest metal to any H on metal and, where electrons are trapped, the nearby metal or pair of metals whose spheres gain most s electrons in r²SCAN. Beside an H, those must also match the metals that hold the electrons in our DFT code. If that leaves no O or no metal, the most changed one is added, which is that within 4 Å whose 1s level the defect moves most, up or down. In, Ga and Zn count as bonded to O within 2.65, 2.35 and 2.5 Å, and to H within 2.45, 2.2 and 2.25, and H to O within 1.3.", "film's_making": "The film is modelled by 8 cubic, periodic and stoichiometric cells of 168 atoms, with no surface and no hydrogen of their own. A learned potential cooled each from a melt, at 270 K/ps from 1,900 to 700 K, at no pressure. r²SCAN relaxed the cells to zero pressure, though a cube keeps a shear stress of about 1 GPa, and aged them: it put a vacancy (neutral, and +2) or a proton at each O, or a hydride beside each metal atom, relaxed, undid that and relaxed again, and kept any form that was over 0.04 eV lower with no O–O or metal–metal bond. A wider search can still find lower ones. A sputtered or ALD film isn't made so, and its structure may differ.", "known_errors": "Against PySCF's r²SCAN with all electrons in 11 small molecules, the gradients at In, Ga and Zn were on average 10 to 12% too small with the usual potentials, and 2 to 4% with semicore ones, which free the next s and p shells. With either they were about 4% too small at O, and 3% too large at H. In four cells of amorphous InGaZnO₄, semicore potentials raised In's by 10%, Ga's by 9% and Zn's by 4%. No value here is corrected for that. In five defects' cells with the usual potentials, a cutoff of 600 eV or four k-points moved an element's in r²SCAN by under 1% on average. No larger cell was tried, and no second code has repeated a film.", "lab_check": "Against seven measured couplings of Zn, Ga and O in crystalline oxides and hydroxides, r²SCAN's median miss was 20%, which misses our bar of 15%, LAK's 20% and HSE06's 18%. r²SCAN's were 20 to 26% too small at three Ga, 43% at the one Zn, and up to 17% too large at three O. With semicore potentials, which we tried afterwards, its median miss was 18%. We found none at In or H, or in a film.", "series": "Quadrupole couplings: added H atoms in amorphous InGaZnO₄ (cooled at 270 K/ps)", "cell": {"name": "cell 4, site 121", "atoms_with_no_defect": "In24 Ga24 Zn24 O96", "side_Å": 12.87, "film's_density_g/cm³": 5.75}, "charge": "+1", "hydrogen_is": "a hydroxyl", "atoms_within_4_Å_of_the_defect_or_described_below,_by_their_numbers_in_this_cell,_xyz_in_Å": "H 168: 0.00 0.00 0.00; O 165: -0.77 0.48 0.36; O 121: 0.67 -1.70 -0.47; O 153: 1.49 2.01 -0.52; In 23: -1.53 -0.85 1.88; In 17: -0.51 2.63 0.19; O 151: 2.49 -0.16 1.14; In 0: -2.39 0.12 -1.42; Ga 42: 1.65 -1.99 1.10; Zn 62: 2.75 0.30 -0.79; O 149: -2.28 -1.76 -0.01; Ga 39: -0.85 -2.84 -0.46; O 108: 0.09 -2.13 2.17; O 115: -0.90 -0.28 -2.90; Zn 71: 2.20 1.78 1.42; In 2: 0.86 -1.54 -2.65; O 139: -1.62 2.30 -1.56; O 125: 2.37 -0.14 -2.59; O 97: -1.28 0.78 3.32; O 85: 0.70 3.01 1.99; O 163: -3.56 1.17 0.11; O 119: -0.72 -3.07 -2.30", "about_this_form": ["The film doesn't go back once this defect is undone, so its changes include a lasting rearrangement."], "nuclei": [{"nucleus": "²H of atom 168", "is": "a hydroxyl's H", "neighbours_(and_how_many_O_each_metal_has)": "nearest O at 0.978 and 1.89 Å; its O has In at 2.15 Å (5 O), In at 2.18 Å (6 O), In at 2.43 Å (7 O)", "C_Q_MHz": {"r²SCAN": 0.256, "LAK": 0.255, "HSE06": 0.257}, "η": {"r²SCAN": 0.04, "LAK": 0.04, "HSE06": 0.04}}, {"nucleus": "¹⁷O of atom 165", "is": "a hydroxyl's O", "neighbours_(and_how_many_O_each_metal_has)": "In at 2.15 Å (5 O), In at 2.18 Å (6 O), In at 2.43 Å (7 O); H at 0.978 Å", "from_the_defect_Å": 0.98, "in_the_perfect_film": "Zn at 2.06 Å (5 O), In at 2.10 Å (5 O), In at 2.14 Å (6 O), In at 2.30 Å (7 O)", "moved_from_there_Å": 0.16, "in_the_perfect_film_in_r²SCAN": {"C_Q_MHz": 1.9, "η": 0.82}, "C_Q_MHz": {"r²SCAN": -5.17, "LAK": -5.52, "HSE06": -5.13}, "η": {"r²SCAN": 0.61, "LAK": 0.5, "HSE06": 0.66}}, {"nucleus": "⁶⁷Zn of atom 62", "is": "the most changed metal within 4 Å", "neighbours": "O at 1.89, 2.01, 2.01 and 2.14 Å; nearest metal Zn at 2.72 Å", "from_the_defect_Å": 2.88, "in_the_perfect_film": "O at 1.94, 1.99, 2.06, 2.09 and 2.37 Å; nearest metal Zn at 2.83 Å", "moved_from_there_Å": 1.64, "in_the_perfect_film_in_r²SCAN": {"C_Q_MHz": 34.1, "η": 0.17}, "C_Q_MHz": {"r²SCAN": -24.1, "LAK": -24.4, "HSE06": -25.2}, "η": {"r²SCAN": 0.79, "LAK": 0.81, "HSE06": 0.76}}], "other_atoms_within_4_Å": {"columns": "the atom (and its neighbours), its distance from the defect in Å, C_Q in MHz in the perfect film in r²SCAN, the same here in r²SCAN, LAK and HSE06, and η here in r²SCAN", "rows": ["O 121 (InGa2, was InGa2Zn) 1.89 4.88 4.64 4.41 4.79 0.26", "O 153 (In2Zn2) 2.56 -2.61 3.30 3.10 3.50 0.72", "In 23 (5 O) 2.57 -64 -163 -161 -175 0.78", "In 17 (6 O) 2.68 170 201 199 210 0.57", "O 151 (InGaZn2) 2.74 5.37 4.66 4.31 4.83 0.49", "In 0 (7 O) 2.78 104 -122 -123 -130 0.18", "Ga 42 (5 O) 2.81 -24.1 -26.4 -26.8 -27.5 0.34", "O 149 (In3Ga) 2.89 2.58 2.05 1.87 2.16 0.42", "Ga 39 (4 O) 3.00 21.4 20.2 20.3 20.9 0.73", "O 108 (In2Ga) 3.04 4.86 5.01 4.66 5.29 0.73", "O 115 (In2Ga) 3.05 4.75 5.31 5.02 5.52 0.42", "Zn 71 (4 O) 3.17 -25.5 -18.2 -18.5 -19.1 0.90", "In 2 (6 O) 3.19 -246 169 166 178 0.74", "O 139 (In3Zn) 3.21 2.63 2.54 2.41 2.60 0.66", "O 125 (InGaZn) 3.51 -4.16 4.60 4.25 4.82 0.80", "O 97 (In2Zn2) 3.64 2.87 3.18 2.98 3.34 0.59", "O 85 (In3Zn) 3.67 1.66 1.51 1.39 1.56 0.40", "O 163 (In2Zn2) 3.75 3.88 4.12 3.80 4.30 0.51", "O 119 (In3Ga) 3.91 -1.63 -1.80 -1.74 -1.84 0.82"]}, "run_times": ["r²SCAN ground state, with core levels and field gradients, in VASP, 2 runs (168 to 169 atoms): 595 to 773 s each on 16 vCPUs (Intel Xeon).", "LAK ground state, with core levels and field gradients, in VASP (169 atoms): 1,047 s on 16 vCPUs (AMD EPYC).", "HSE06 ground state, with core levels and field gradients, in VASP (169 atoms): 3,470 s on 16 vCPUs (AMD EPYC)."]}